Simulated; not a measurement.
{"formula": "ZrGeTe4", "space_group": "Cmc2_1", "property": "an insulator's band gap by Slater's half-occupation idea, a semilocal stand-in for GW", "method": {"name": "the DFT-1/2 method, starting from the crystal as relaxed in r²SCAN+rVV10", "program": "VASP 6.6.1; Quantum ESPRESSO 7.5 for the free atoms' tabulated potentials", "run_in": "PBEsol-1/2", "in_general": "Ferreira, Marques and Teles's method (2008) adds to PBEsol the change in an atom's potential on losing half an electron, cut off to give the widest gap. It is self-consistent, without spin–orbit coupling. Against Tran and Blaha's measured gaps (2017), ours average 0.3 eV too wide for 32 semiconductors (at worst 1.0), and too narrow for five wide-gap oxides (0.5), seven wide-gap halides (1.0), and copper(I) oxide and halides (0.9). Quantum ESPRESSO's atomic code gives that change in the potential, and VASP the levels. Our own scripts trim the change, add it to the PAW data, choose the shells and radii, and find the band edges.", "caveats": ["Its base functional and its rule for d shells were kept here partly because the alternatives overshot measured gaps further, and this crystal may have been among those compared."]}, "caution": "Some of these results are doubtful; see the notes after them.", "values": {"band_gap_in_PBEsol-1/2_in_eV": 0.44, "excess_of_the_least_direct_gap_over_the_band_gap_in_PBEsol-1/2_in_eV": 0.06}, "structure": {"cell": {"a": 4.007, "b": 16.194, "c": 11.078}, "sites": [["Zr", "4a", 0, 0.1529, 0], ["Ge", "4a", 0, 0.2716, 0.1911], ["Te", "4a", 0, 0.1208, 0.7264], ["Te", "4a", 0, 0.2217, 0.4233], ["Te", "4a", 0, 0.3994, 0.6859], ["Te", "4a", 0, 0.4815, 0.4698]], "relaxed_in": "r²SCAN+rVV10", "starting_structure": "a measured one from the Crystallography Open Database"}, "notes_on_the_results": {"notes": ["Band gap in PBEsol-1/2, by VASP, on the structure that r²SCAN+rVV10 gave: 0.44 eV, indirect, from the zone-boundary point k = (0, 1, 0) to the zone-boundary point k = (0, 0, 0.5). The least direct gap is 0.50 eV, at the zone-boundary point k = (0, 1, 0). Here k is in the reciprocal axes of the conventional cell.", "In plain PBEsol, the valence top's projection on the atoms' orbitals is 59% Te p and 23% Zr d. A quarter of an electron was taken from Te 5p, since its atoms are bonded to corrected atoms and share the hole with them.", "The radius was scanned on a coarser k-mesh, where plain PBEsol gives a gap of 0.21 eV. With Te 5p's potential cut off at 1.55, 1.81 and 2.12 Å, the gap is 0.37, 0.43 and 0.42 eV, so 1.94 Å was taken, at the peak of a curve through those.", "With the correction, the projection is 63% Te p and 19% Zr d at the valence top, and 40% Te p and 39% Zr d at the conduction bottom. Both edges have much Te p in them. The correction lowers all of a shell's orbitals alike, so the method is unreliable for such a gap.", "Band gap in r²SCAN+rVV10 itself, by our DFT code in the ground state: 0.46 eV, indirect, from the zone-boundary point k = (0, 1, 0) to the zone-boundary point k = (0, 0, 0.5)."], "on_the_method": {"caveats": ["With the correction, the projection is 63% Te p and 19% Zr d at the valence top, and 40% Te p and 39% Zr d at the conduction bottom. Both edges have much Te p in them. The correction lowers all of a shell's orbitals alike, so the method is unreliable for such a gap."]}}, "run_times": {"this_calculation": ["VASP, PBEsol-1/2 ground state and band-edge search, with the coarser runs that choose the correction (12 atoms, 81 k-points): 7.7 min on 16 vCPUs (AMD EPYC)."]}}